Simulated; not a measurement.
{"material": "amorphous Ta₀.₈Sn₀.₂O₂.₄ on monolayer WSe₂", "family": "amorphous insulators on monolayer channels", "design": {"channel": "WSe2", "host": "Ta", "guest": "Sn", "share": 0.2, "nitrogen": 0}, "what": "one periodic stack of amorphous Ta₀.₈Sn₀.₂O₂.₄ and monolayer WSe₂, with two interfaces", "formula": "Sn7Ta28W12H8O88Se24", "method": "A stack is periodic, with one perfect trigonal prismatic sheet of 12 formula units between the two faces of a film of the insulator. The film was melted and quenched alone by the learned potential PET-MAD, with every mass set to 25 u, and four hydrogens on each face, which extra anions balance (two H₂O in an oxide). Restraints kept it within 21 Å, the anions apart, and each hydrogen on an anion near its face. That potential, with D3's dispersion, laid the sheet on the film and set the stack's height. Then r²SCAN+rVV10 relaxed its atoms for up to about eight steps at Γ, and r²SCAN at one other k-point lined up the sheet and the film's middle by the potentials at their atoms. The insulator's edges are medians over 6 cells of the glass alone, which PET-MAD quenched and r²SCAN relaxed. They are from PBE0 with 1/ε∞ of exact exchange, in one snapshot of PET-MAD's zero-point and 300 K vibrations. The sheet is cut from the 2H crystal, as r²SCAN+rVV10 relaxes that. Its edges are the free sheet's in HSE06, each moved as spin–orbit coupling moves r²SCAN's. The code is our DFT code, but for the crystal, the spin–orbit shifts and the glass's ε∞, which are VASP's.", "check_against_measurements": {"summary": "This method failed its check, against 20 barriers for holes by photoemission on MoS₂ and WS₂ of one or more layers. A change of insulator was 1.31 eV off (root mean square), where 0.5 was allowed and predicting no change gives 1.28. The values were 1.0 eV off, and the worst, one each of TiO₂ and ZnO, 2.5 eV. Three changes of channel on silica were 0.95 eV off, against 0.57. Six conduction edges by internal photoemission were from 0.4 eV too low to 1.4 eV too high. These figures are from before hydrogen was tethered to the anions in the melt. The channel's gap, which the barrier for electrons subtracts, is unchecked, as are the density, the permittivity and the bonds.", "properties": {}}, "caveats": ["The barriers rest on the dipoles of the film's faces, which the potential and the assumed amount of hydrogen set, and the standard errors leave that out. The potential feels no long-range field, and nothing keeps a film unpolarised. So a stack's barriers are for the film's middle, between faces whose own can differ by 2 eV. An insulator that is grown on a sheet may meet it quite differently, and its screening of the sheet's gap isn't included.", "A stack has a gap if r²SCAN gives it over 0.3 eV at its one k-point. The others are averaged in, and the mean is unsound if they are the majority.", "By our own rule, a cell is partly crystallised if its cations' strongest Bragg peak is over half a perfect crystal's. Glassy ones have 0.15 to 0.4 of it, and some lie between.", "The hybrid's gaps of these glasses can miss those of real films by about 2 eV either way. Silica's is 9.9 eV against a measured 8.9 (Afanas'ev and Stesmans, 2000).", "The quick quench leaves defects in some films, such as molecules of water, or silicon with under four anions."], "this_stack": {"electron_barrier_ev": -0.435, "hole_barrier_ev": 4.196, "r2scan_gap_at_one_k_point_ev": 0.856}, "mean_of_all_stacks": {"electron_barrier_ev": 0.454, "hole_barrier_ev": 3.307, "percent_with_a_gap": 93.75}, "partly_crystallised": false, "strongest_bragg_peak_of_the_cations": 0.207, "closest_pair_across_without_hydrogen": {"atoms": "Se–O", "angstrom": 2.92}, "hydrogens_on_no_anion": 0, "oxygens_with_two_or_more_hydrogens": 0, "quench_ps": 14.1, "structure_from_learned_potential": {"lattice_angstrom": [[11.424, 0.0, 0.0], [-5.712, 9.894, 0.0], [0.0, 0.0, 26.882]], "sites_fractional": [["W", 0.1684, 0.6765, 0.0591], ["Se", 0.8359, 0.3435, 0.9966], ["Se", 0.8348, 0.3441, 0.1205], ["W", 0.3351, 0.0102, 0.0586], ["Se", 0.0029, 0.6776, 0.9967], ["Se", 0.0013, 0.6763, 0.1208], ["W", 0.1687, 0.1768, 0.0589], ["Se", 0.8354, 0.8444, 0.9971], ["Se", 0.8349, 0.8426, 0.1211], ["W", 0.3353, 0.5099, 0.0589], ["Se", 0.0012, 0.1765, 0.9974], ["Se", 0.0023, 0.1774, 0.1211], ["W", 0.5007, 0.8422, 0.0596], ["Se", 0.1686, 0.5102, 0.9971], ["Se", 0.1688, 0.51, 0.1209], ["W", 0.5016, 0.343, 0.058], ["Se", 0.1683, 0.0102, 0.9969], ["Se", 0.1691, 0.0106, 0.1208], ["W", 0.6685, 0.6769, 0.0585], ["Se", 0.3345, 0.3432, 0.9965], ["Se", 0.336, 0.3431, 0.1206], ["W", 0.8352, 0.0099, 0.0596], ["Se", 0.5017, 0.6772, 0.997], ["Se", 0.5019, 0.6758, 0.1211], ["W", 0.6689, 0.1779, 0.0586], ["Se", 0.3352, 0.8428, 0.9972], ["Se", 0.3344, 0.8437, 0.1211], ["W", 0.8357, 0.5104, 0.0582], ["Se", 0.5018, 0.1763, 0.9962], ["Se", 0.5027, 0.177, 0.1195], ["W", 0.0019, 0.8435, 0.0589], ["Se", 0.6688, 0.5104, 0.9962], ["Se", 0.6683, 0.5097, 0.1193], ["W", 0.0019, 0.344, 0.0591], ["Se", 0.667, 0.0094, 0.9988], ["Se", 0.6681, 0.011, 0.1212], ["O", 0.6577, 0.3619, 0.8627], ["O", 0.6146, 0.885, 0.5466], ["O", 0.7982, 0.1997, 0.8527], ["O", 0.8904, 0.2614, 0.3159], ["O", 0.5564, 0.9347, 0.6742], ["O", 0.5799, 0.3314, 0.3384], ["O", 0.2932, 0.2579, 0.694], ["Ta", 0.0228, 0.4436, 0.2875], ["O", 0.0621, 0.6243, 0.4084], ["Ta", 0.6718, 0.0, 0.832], ["Ta", 0.7127, 0.2675, 0.3389], ["O", 0.2758, 0.8962, 0.8339], ["O", 0.9873, 0.114, 0.4322], ["Sn", 0.5801, 0.0951, 0.714], ["Ta", 0.1186, 0.5622, 0.4717], ["O", 0.2707, 0.3633, 0.853], ["O", 0.5453, 0.0859, 0.8444], ["O", 0.9304, 0.7499, 0.3385], ["Ta", 0.2718, 0.073, 0.6864], ["O", 0.7606, 0.1454, 0.4946], ["O", 0.1103, 0.2418, 0.5628], ["O", 0.6799, 0.265, 0.2704], ["Ta", 0.4706, 0.7605, 0.4952], ["Ta", 0.8937, 0.3657, 0.6449], ["O", 0.8467, 0.433, 0.7828], ["O", 0.2973, 0.7872, 0.6289], ["Ta", 0.1903, 0.7903, 0.5635], ["O", 0.8888, 0.4863, 0.3193], ["O", 0.6982, 0.7156, 0.7072], ["Ta", 0.9409, 0.7741, 0.6581], ["O", 0.7792, 0.399, 0.4004], ["Ta", 0.3095, 0.492, 0.8091], ["Ta", 0.0388, 0.1162, 0.6158], ["O", 0.7514, 0.9093, 0.7984], ["O", 0.3666, 0.1949, 0.8539], ["Sn", 0.1761, 0.2724, 0.4345], ["O", 0.4136, 0.958, 0.7554], ["O", 0.431, 0.2008, 0.2177], ["Sn", 0.4772, 0.4373, 0.3565], ["O", 0.0638, 0.5077, 0.6717], ["O", 0.7643, 0.1519, 0.3945], ["O", 0.3734, 0.5379, 0.3623], ["O", 0.0976, 0.3095, 0.3709], ["O", 0.3095, 0.6809, 0.4566], ["O", 0.3344, 0.2713, 0.4009], ["O", 0.2354, 0.9548, 0.5498], ["O", 0.0378, 0.7333, 0.6101], ["Ta", 0.8168, 0.8303, 0.3254], ["O", 0.2029, 0.4442, 0.2796], ["O", 0.1824, 0.4231, 0.4721], ["O", 0.562, 0.0856, 0.3453], ["O", 0.723, 0.9678, 0.896], ["O", 0.2908, 0.2894, 0.4978], ["O", 0.7738, 0.6773, 0.6239], ["Ta", 0.581, 0.6149, 0.6534], ["O", 0.8037, 0.6685, 0.8027], ["O", 0.5737, 0.4605, 0.514], ["Sn", 0.6766, 0.7231, 0.779], ["O", 0.7051, 0.112, 0.7705], ["O", 0.2791, 0.4533, 0.6165], ["O", 0.8232, 0.6554, 0.4254], ["Sn", 0.7139, 0.5051, 0.572], ["O", 0.9202, 0.6661, 0.7142], ["O", 0.3745, 0.8127, 0.5447], ["O", 0.4305, 0.805, 0.3503], ["Ta", 0.7573, 0.2994, 0.467], ["O", 0.6219, 0.7439, 0.4647], ["O", 0.8747, 0.2531, 0.5911], ["O", 0.7973, 0.6688, 0.5272], ["O", 0.0012, 0.651, 0.8517], ["O", 0.6678, 0.4958, 0.2331], ["Ta", 0.4925, 0.8685, 0.6109], ["O", 0.1554, 0.8763, 0.6854], ["O", 0.2585, 0.6148, 0.8328], ["O", 0.7587, 0.2503, 0.6861], ["Sn", 0.1791, 0.7053, 0.6912], ["O", 0.0918, 0.6918, 0.506], ["O", 0.4989, 0.84, 0.823], ["O", 0.527, 0.7227, 0.6199], ["O", 0.5539, 0.2204, 0.7682], ["O", 0.1886, 0.092, 0.6247], ["O", 0.1481, 0.5243, 0.5453], ["O", 0.2683, 0.0791, 0.7573], ["O", 0.4408, 0.1094, 0.6702], ["O", 0.1232, 0.7027, 0.7649], ["O", 0.1669, 0.6221, 0.3108], ["O", 0.4352, 0.5252, 0.6969], ["Ta", 0.5414, 0.3213, 0.2605], ["O", 0.499, 0.5843, 0.8019], ["Ta", 0.9095, 0.5985, 0.3772], ["Ta", 0.2472, 0.3858, 0.6852], ["O", 0.9569, 0.9431, 0.6608], ["O", 0.4511, 0.6893, 0.2597], ["Ta", 0.9301, 0.1506, 0.3702], ["O", 0.4147, 0.5878, 0.5264], ["O", 0.7082, 0.8983, 0.3632], ["O", 0.4197, 0.379, 0.2872], ["O", 0.555, 0.4625, 0.6169], ["O", 0.7798, 0.8218, 0.2626], ["O", 0.951, 0.4018, 0.4625], ["O", 0.2019, 0.4106, 0.7511], ["O", 0.3276, 0.7035, 0.7311], ["O", 0.5594, 0.4817, 0.4245], ["Ta", 0.9327, 0.6209, 0.7861], ["Ta", 0.2439, 0.4303, 0.5462], ["Ta", 0.7521, 0.0792, 0.5582], ["O", 0.9501, 0.0242, 0.3314], ["O", 0.6019, 0.0627, 0.5932], ["Ta", 0.6867, 0.625, 0.4715], ["Ta", 0.7082, 0.2703, 0.8165], ["O", 0.0566, 0.2461, 0.6631], ["O", 0.5346, 0.9176, 0.4466], ["Ta", 0.5818, 0.9518, 0.381], ["Ta", 0.3269, 0.7856, 0.7935], ["Ta", 0.3857, 0.0778, 0.8096], ["O", 0.8204, 0.462, 0.6199], ["O", 0.5618, 0.2191, 0.4557], ["O", 0.6517, 0.6227, 0.3308], ["O", 0.8685, 0.0165, 0.581], ["Sn", 0.4551, 0.307, 0.466], ["O", 0.7566, 0.3913, 0.5218], ["Ta", 0.339, 0.6354, 0.3159], ["O", 0.9856, 0.4514, 0.2258], ["H", 0.2369, 0.3823, 0.2748], ["H", 0.5472, 0.7274, 0.2544], ["H", 0.6564, 0.5976, 0.2964], ["H", 0.7579, 0.5149, 0.2251], ["H", 0.5647, 0.3284, 0.8727], ["H", 0.3238, 0.2524, 0.8548], ["H", 0.0921, 0.6869, 0.8638], ["H", 0.7883, 0.0462, 0.914]]}, "structure_after_r2scan": {"lattice_angstrom": [[11.424, 0.0, 0.0], [-5.712, 9.894, 0.0], [0.0, 0.0, 26.882]], "sites_fractional": [["W", 0.1351, 0.6489, 0.047], ["Se", 0.8018, 0.3161, 0.9844], ["Se", 0.8017, 0.3159, 0.1094], ["W", 0.3017, 0.9822, 0.0462], ["Se", 0.9683, 0.6493, 0.985], ["Se", 0.9684, 0.6492, 0.1091], ["W", 0.1355, 0.1492, 0.0468], ["Se", 0.8017, 0.8153, 0.985], ["Se", 0.8019, 0.8159, 0.1094], ["W", 0.3015, 0.4822, 0.0469], ["Se", 0.9684, 0.1496, 0.9851], ["Se", 0.9685, 0.1494, 0.1089], ["W", 0.4674, 0.8153, 0.0472], ["Se", 0.1351, 0.4825, 0.9846], ["Se", 0.135, 0.4823, 0.1092], ["W", 0.4677, 0.3149, 0.0468], ["Se", 0.1346, 0.9824, 0.9844], ["Se", 0.136, 0.9829, 0.1089], ["W", 0.6351, 0.6496, 0.0472], ["Se", 0.3017, 0.3158, 0.9847], ["Se", 0.3018, 0.3154, 0.1092], ["W", 0.8012, 0.9819, 0.0471], ["Se", 0.4686, 0.6494, 0.9848], ["Se", 0.468, 0.6488, 0.1093], ["W", 0.6353, 0.15, 0.0469], ["Se", 0.3014, 0.8149, 0.9844], ["Se", 0.3012, 0.8162, 0.109], ["W", 0.8018, 0.482, 0.047], ["Se", 0.4692, 0.1498, 0.9841], ["Se", 0.4675, 0.1476, 0.1082], ["W", 0.9684, 0.8162, 0.047], ["Se", 0.6351, 0.4829, 0.9851], ["Se", 0.6344, 0.4816, 0.1089], ["W", 0.9681, 0.3164, 0.0469], ["Se", 0.6331, 0.9823, 0.9857], ["Se", 0.6347, 0.9828, 0.1092], ["O", 0.6723, 0.3756, 0.8671], ["O", 0.6185, 0.89, 0.5513], ["O", 0.8105, 0.2114, 0.8546], ["O", 0.8748, 0.2232, 0.32], ["O", 0.5682, 0.9489, 0.6791], ["O", 0.5989, 0.342, 0.3397], ["O", 0.304, 0.2697, 0.6967], ["Ta", 0.041, 0.4043, 0.3], ["O", 0.0629, 0.638, 0.4137], ["Ta", 0.6891, 0.0156, 0.8314], ["Ta", 0.7218, 0.2667, 0.3418], ["O", 0.2893, 0.9094, 0.8382], ["O", 0.0178, 0.1534, 0.4343], ["Sn", 0.5896, 0.1109, 0.7177], ["Ta", 0.1199, 0.5753, 0.4772], ["O", 0.2869, 0.3782, 0.8499], ["O", 0.5601, 0.0993, 0.8471], ["O", 0.9219, 0.7217, 0.3325], ["Ta", 0.2791, 0.0838, 0.6912], ["O", 0.7709, 0.1505, 0.5002], ["O", 0.1151, 0.2429, 0.5649], ["O", 0.6926, 0.2696, 0.2741], ["Ta", 0.4739, 0.7688, 0.5004], ["Ta", 0.903, 0.3807, 0.6476], ["O", 0.857, 0.4477, 0.7867], ["O", 0.3038, 0.802, 0.635], ["Ta", 0.2009, 0.8114, 0.569], ["O", 0.9106, 0.4615, 0.3299], ["O", 0.7225, 0.7169, 0.7069], ["Ta", 0.9418, 0.7811, 0.6633], ["O", 0.7746, 0.4027, 0.4059], ["Ta", 0.3279, 0.5083, 0.8072], ["Ta", 0.0445, 0.1224, 0.6194], ["O", 0.7533, 0.9279, 0.786], ["O", 0.3675, 0.1998, 0.8582], ["Sn", 0.2054, 0.3222, 0.4228], ["O", 0.4276, 0.9716, 0.7598], ["O", 0.4772, 0.2405, 0.2103], ["Sn", 0.4844, 0.427, 0.3591], ["O", 0.0754, 0.5215, 0.6742], ["O", 0.7682, 0.1616, 0.4042], ["O", 0.3556, 0.5018, 0.3764], ["O", 0.0847, 0.3077, 0.3635], ["O", 0.3118, 0.696, 0.4622], ["O", 0.3422, 0.2661, 0.4028], ["O", 0.2499, 0.9755, 0.5529], ["O", 0.0468, 0.7562, 0.6138], ["Ta", 0.8231, 0.8206, 0.3355], ["O", 0.2348, 0.4385, 0.2854], ["O", 0.1831, 0.4396, 0.4705], ["O", 0.5681, 0.0826, 0.3492], ["O", 0.7617, 0.9724, 0.8866], ["O", 0.2987, 0.3188, 0.4948], ["O", 0.7852, 0.6895, 0.6213], ["Ta", 0.5938, 0.6221, 0.6542], ["O", 0.8292, 0.7003, 0.8044], ["O", 0.5809, 0.4726, 0.5155], ["Sn", 0.6948, 0.7403, 0.7782], ["O", 0.7216, 0.1351, 0.7721], ["O", 0.2868, 0.4568, 0.616], ["O", 0.8197, 0.6724, 0.418], ["Sn", 0.726, 0.5176, 0.5714], ["O", 0.9367, 0.6688, 0.7166], ["O", 0.3789, 0.821, 0.5509], ["O", 0.4504, 0.7889, 0.3606], ["Ta", 0.7567, 0.2969, 0.4705], ["O", 0.6203, 0.7473, 0.4667], ["O", 0.8803, 0.2577, 0.597], ["O", 0.8111, 0.6716, 0.5225], ["O", 0.0079, 0.6554, 0.8574], ["O", 0.6893, 0.5275, 0.2407], ["Ta", 0.4981, 0.8765, 0.6169], ["O", 0.1606, 0.8879, 0.6908], ["O", 0.2775, 0.6276, 0.8344], ["O", 0.762, 0.2721, 0.6878], ["Sn", 0.1826, 0.7166, 0.6971], ["O", 0.0996, 0.7062, 0.5133], ["O", 0.5136, 0.8547, 0.8275], ["O", 0.5359, 0.7329, 0.6253], ["O", 0.564, 0.2343, 0.7723], ["O", 0.1931, 0.0984, 0.6287], ["O", 0.1434, 0.5199, 0.5472], ["O", 0.281, 0.0921, 0.7615], ["O", 0.4475, 0.1198, 0.6739], ["O", 0.1364, 0.7198, 0.771], ["O", 0.1796, 0.5984, 0.3229], ["O", 0.4493, 0.5339, 0.6979], ["Ta", 0.5707, 0.3444, 0.2589], ["O", 0.519, 0.5992, 0.7997], ["Ta", 0.9095, 0.5882, 0.3787], ["Ta", 0.2584, 0.3973, 0.6855], ["O", 0.9626, 0.9514, 0.6672], ["O", 0.4504, 0.6867, 0.2661], ["Ta", 0.918, 0.1297, 0.3773], ["O", 0.4154, 0.5959, 0.5296], ["O", 0.7344, 0.9253, 0.3742], ["O", 0.4318, 0.3775, 0.2891], ["O", 0.5682, 0.4709, 0.6173], ["O", 0.7818, 0.8287, 0.2747], ["O", 0.948, 0.4176, 0.4684], ["O", 0.2141, 0.429, 0.75], ["O", 0.3348, 0.7159, 0.7347], ["O", 0.5665, 0.4801, 0.4269], ["Ta", 0.9473, 0.6352, 0.7918], ["Ta", 0.245, 0.4304, 0.5454], ["Ta", 0.7578, 0.0848, 0.5637], ["O", 0.9631, 0.0062, 0.3454], ["O", 0.6053, 0.0685, 0.5971], ["Ta", 0.6918, 0.6328, 0.4696], ["Ta", 0.7204, 0.2844, 0.8205], ["O", 0.067, 0.2553, 0.666], ["O", 0.5379, 0.9295, 0.4532], ["Ta", 0.5852, 0.9532, 0.3875], ["Ta", 0.3411, 0.7996, 0.7985], ["Ta", 0.3983, 0.0917, 0.8147], ["O", 0.8416, 0.4822, 0.6181], ["O", 0.5599, 0.2193, 0.4605], ["O", 0.6272, 0.6301, 0.3358], ["O", 0.8711, 0.0183, 0.5866], ["Sn", 0.4577, 0.3117, 0.4707], ["O", 0.7474, 0.3824, 0.5266], ["Ta", 0.3487, 0.6188, 0.3245], ["O", 0.0015, 0.3977, 0.2382], ["H", 0.2797, 0.3875, 0.2764], ["H", 0.5444, 0.7315, 0.2562], ["H", 0.6329, 0.62, 0.2998], ["H", 0.7533, 0.5711, 0.2143], ["H", 0.6055, 0.348, 0.8931], ["H", 0.336, 0.267, 0.8581], ["H", 0.0854, 0.7071, 0.8782], ["H", 0.8295, 0.0337, 0.9096]]}, "definitions": "The barrier for holes is the channel's valence edge less the insulator's, and that for electrons is the insulator's conduction edge less the channel's. By our own rule, the glass's valence edge passes over one filled level for every 20 anions, which in oxides usually puts it 0.2 to 0.7 eV under the highest, and with nitrogen can put it further. Its conduction edge passes over up to as many empty levels that are spread over fewer than ten atoms.", "run_times": ["r²SCAN and HSE06 on the channel in our DFT code, 2 runs (3 to 12 atoms): 24 to 45 s each on 16 vCPUs (AMD EPYC, Intel Xeon).", "melt, quench and vibrations of the glass with PET-MAD, 6 runs (102 atoms): 1,442 to 3,278 s each on 4 vCPUs (AMD EPYC, Intel Xeon).", "r²SCAN relaxation of the glass in our DFT code, 6 runs (102 atoms): 139 to 567 s each on 16 vCPUs (AMD EPYC).", "levels of the glass in our DFT code, once with HSE06 and twice with dielectric-dependent PBE0, 6 runs (102 atoms): 255 to 603 s each on 16 vCPUs (AMD EPYC).", "melt and quench of the film with PET-MAD, 16 runs (131 atoms): 1,231 to 3,398 s each on 4 vCPUs (AMD EPYC, Intel Xeon).", "relaxation of the sheet on the film with PET-MAD and D3, 16 runs (167 atoms): 422 to 732 s each on 4 vCPUs (AMD EPYC).", "r²SCAN+rVV10 relaxation of the stack in our DFT code, 16 runs (167 atoms): 86 to 180 s each on 16 vCPUs (AMD EPYC, Intel Xeon)."]}